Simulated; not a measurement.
{"formula": "C10H12Cl4CoN2", "space_group": "P-1", "property": "orbital make-up of the electronic states", "method": {"name": "r²SCAN+rVV10, with Löwdin's projections of the states", "program": "our DFT code", "known_error": "In our tests on 61 crystals, our DFT code and VASP agreed within 0.05 eV on a centre and 1 point on a share nine times in ten, but another choice of orbitals often changes a share by 10 to 60% of itself, and typically moves a centre by 0.1 eV, or by 0.3 for an early metal's d and 0.7 for a metal's p."}, "notes": ["Our DFT code projects the states on free atoms' orbitals, made orthogonal by Löwdin's method, and our own script averages over energy, so counts and shares are approximate.", "A shell's centre is the mean energy of the middle 80% of its filled states, over all its element's atoms, and its marks are the means around their 10% and 90% points. Its count includes its share of the bonds, so a formally empty shell has one too.", "Energies are from the valence-band top, and states are counted down to −12 eV. A shell may have gaps between its marks, so its centre is a mean and needn't be a level. Weight in a distant band can pull a mark far out, and the centre too.", "The shares of the highest filled and the lowest empty state are means over any states that are degenerate with them. Those within 0.3 eV can differ, since a flatter band nearby can outweigh that state.", "The rest of the states lies in shells that aren't named, such as most elements' outer s, or in no orbital, as between the atoms. Most metals' empty p shells aren't projected on, so their neighbours' counts and shares take in part of that weight.", "The remaining notes are on the crystal's structure and ground state.", "Without a U, the gap in r²SCAN+rVV10 of a compound with moments on an open d shell can be several times too narrow.", "r²SCAN+rVV10 can choose the wrong magnetic order, or give one to a crystal that really has none."], "caution": "Some of these results are doubtful; see the notes after them.", "values": {"filled_shells": {"N 2p": {"electrons_per_atom": 2.8, "centre_eV": -7.27, "lower_mark_eV": -10.6, "upper_mark_eV": -3.6}, "H 1s": {"electrons_per_atom": 0.6, "centre_eV": -6.97, "lower_mark_eV": -9.9, "upper_mark_eV": -4.9}, "Co 3d": {"electrons_per_atom": 7.3, "centre_eV": -2.09, "lower_mark_eV": -4.3, "upper_mark_eV": 0.0}, "C 2p": {"electrons_per_atom": 2.6, "centre_eV": -5.91, "lower_mark_eV": -8.9, "upper_mark_eV": -2.8}, "Cl 3p": {"electrons_per_atom": 5.7, "centre_eV": -2.59, "lower_mark_eV": -4.0, "upper_mark_eV": -1.3}}, "shares_within_0.3_eV_of_the_valence_band_top_percent": {"Co 3d": 79, "Cl 3p": 19, "the rest": 1}, "shares_within_0.3_eV_of_the_conduction_band_bottom_percent": {"C 2p": 69, "N 2p": 21, "Co 3d": 5, "Cl 3p": 1, "the rest": 4}, "shares_of_the_highest_filled_state_percent": {"Co 3d": 78, "Cl 3p": 21, "the rest": 1}, "shares_of_the_lowest_empty_state_percent": {"C 2p": 69, "N 2p": 23, "Co 3d": 2, "Cl 3p": 1, "the rest": 4}, "other_spins_edge_below_the_valence_band_top_eV": 0.93, "other_spins_edge_above_the_conduction_band_bottom_eV": 0.01, "top_and_bottom_have_opposite_spins": false}, "structure": {"cell": {"a": 7.504, "b": 7.89, "c": 12.146, "alpha": 89.58, "beta": 83.06, "gamma": 80.08}, "sites": [["N", "2i", 0.2047, 0.3372, 0.411], ["N", "2i", 0.2483, 0.7384, 0.9251], ["H", "2i", 0.0283, 0.5795, 0.663], ["H", "2i", 0.0734, 0.8911, 0.3727], ["H", "2i", 0.0925, 0.548, 0.924], ["H", "2i", 0.127, 0.9477, 0.1863], ["H", "2i", 0.1658, 0.2519, 0.1478], ["H", "2i", 0.1636, 0.1462, 0.8474], ["H", "2i", 0.2206, 0.7288, 0.5233], ["H", "2i", 0.2637, 0.0997, 0.6346], ["H", "2i", 0.2803, 0.3999, 0.3533], ["H", "2i", 0.3489, 0.6547, 0.9574], ["H", "2i", 0.4052, 0.9294, 0.9217], ["H", "2i", 0.4335, 0.2554, 0.4884], ["Co", "2i", 0.445, 0.6755, 0.2199], ["C", "2i", 0.0077, 0.1733, 0.5662], ["C", "2i", 0.0189, 0.0377, 0.1557], ["C", "2i", 0.026, 0.3454, 0.4041], ["C", "2i", 0.0421, 0.2064, 0.1343], ["C", "2i", 0.0765, 0.737, 0.5182], ["C", "2i", 0.096, 0.6819, 0.9064], ["C", "2i", 0.1422, 0.0155, 0.8627], ["C", "2i", 0.1925, 0.1674, 0.5706], ["C", "2i", 0.2763, 0.8993, 0.904], ["C", "2i", 0.2899, 0.2517, 0.4909], ["Cl", "2i", 0.1721, 0.6013, 0.1987], ["Cl", "2i", 0.3951, 0.3183, 0.9496], ["Cl", "2i", 0.4084, 0.9376, 0.3004], ["Cl", "2i", 0.417, 0.5318, 0.6744]], "relaxed_in": "r²SCAN+rVV10", "starting_structure": "a measured one from the Crystallography Open Database"}, "ground_state": {"method": "r²SCAN+rVV10", "program": "our DFT code", "energy_above_hull_meV_per_atom": 171, "magnetic_order": "ferromagnetic", "kind_of_order_is_decided_in_this_method": false}, "notes_on_the_results": {"notes": ["What a shell has below the lowest energy that is counted, as in the 2s bands of N, O and F, is left out, so its count can be short. That limit may run through a band here, so the marks and centres of N 2p may depend on it.", "The remaining notes are on the crystal's structure and ground state.", "The magnetic order is undecided, since the lowest states are too close to rank with confidence."]}, "run_times": {"this_property": ["Our DFT code, r²SCAN+rVV10 single point with density of states (58 atoms, 48 k-points, 280-point k-mesh for the density of states, spin-polarised): 15 min on 16 vCPUs (AMD EPYC)."]}}